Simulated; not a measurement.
{"material": "amorphous SiO₂/largely crystalline HfO₂ with an oxide layer of 75% Sn and 25% Y", "family": "dipole layers between amorphous silica and largely crystalline hafnia", "design": {"dopant": "Sn", "codopant": "Y", "share": 25}, "added_cations_1e14_per_cm2": {"Sn": 5.44, "Y": 1.81}, "method": "Learned potentials made this structure. NEP89 quenched the two films, and PET-MAD relaxed them, and then, with every mass set to 25 u, melted the middle of the stack at 5000 K, held it at 3200 K for 4.5 ps, cooled it to 1400 K in 9 ps and then to 100 K, and relaxed it. r²SCAN at 500 eV (PAW, Γ point, dipole correction) then relaxed it for up to 12 steps, towards 0.12 eV/Å. Atoms tagged 0 stayed where the potentials put them, and those tagged 2 moved as one body. The undoped stacks' and crystalline oxides' values were calculated beforehand in the DFT code, with the same PAW files. A threshold shift is the vacuum step of a blank, which is the same stack with a layer of HfO₂, less this stack's.", "check_against_measurements": "This method missed its check: for six elements, differences between mean shifts were 0.32 V off, where 0.25 was allowed and predicting no change gives 0.44. That supports a large change's direction, and not its size. The other quantities are unchecked. No measured shift was compared for Sn. Measured with Y alone, in other stacks: −0.14 V for 0.1 nm of its oxide, and −0.22 V for 0.7 nm (Zheng et al., IEEE Transactions on Electron Devices, 2022).", "limits": "There is no silicon channel, gate metal or fixed charge, and the layer was put at the interface by hand. The potentials have no explicit long-range electrostatics. PET-MAD's energies favour large dipoles more than r²SCAN's do, so it probably exaggerates differences between layers. The slab's free faces can set its gap. The melt's height is fixed by an assumed volume for each oxide, which the added thickness mostly repeats.", "note": "This is one small glass. Its step scatters from glass to glass by 0.6 to 1.2 V, depending on the layer, so only the mean of many is a prediction. A state's shares are as the DFT code divides it among the atoms, and another division would give other shares.", "zero_of_the_shifts": "The blank only adds HfO₂ to HfO₂, which should shift nothing, yet its vacuum step lies 0.26 ± 0.05 V from that of the stack with no layer, for an unknown cause. So the zero of these shifts is unsure by about that much, and those from the blank were mostly more negative than the measured ones. This layer's mean shift is negative from the blank and positive from the stack with no layer, so the calculation doesn't show which way it moves a threshold.", "threshold_shift_of_all_cells_V": {"mean": -0.056, "standard_error": 0.067, "cells": 123, "mean_from_the_stack_with_no_layer": 0.187}, "r2SCAN": {"vacuum_step_hafnia_less_silica_eV": -1.366, "slab_gap_eV": 1.851, "highest_filled_state_shares": {"O": 0.96, "Si": 0.0, "Hf": 0.02, "Sn": 0.02, "Y": 0.0}, "lowest_empty_state_shares": {"O": 0.56, "Si": 0.02, "Hf": 0.01, "Sn": 0.4, "Y": 0.01}, "threshold_shift_V": 0.264, "largest_force_left_eV_per_angstrom": 0.847, "dopants": {"Sn": {"effective_coordination_number": 4.49, "oxygen_bond_angstrom": 2.004, "share_of_its_oxygens_on_Si": 0.33, "share_of_its_oxygens_on_Hf": 0.43}, "Y": {"effective_coordination_number": 5.22, "oxygen_bond_angstrom": 2.273, "share_of_its_oxygens_on_Si": 0.27, "share_of_its_oxygens_on_Hf": 0.73}}, "Si_O_Si_bridges": 42, "oxygens_on_one_Si": 12, "O_O_bonds": 0}, "structure_from_the_learned_potentials": {"cell_angstrom": [10.5, 10.5, 29.0], "elements": "O Si O Si O O Si Si O Si O Si O O O O Si O O O O Si Si O O O Si O O O O O Si O O O O Si O O O O Si O O Si Si Si O O O Si O O Si O O O O O O Si Si O O O O O Si Si Si Si O O O O O Hf O Hf O Hf O O O O Hf O O O Hf O O O Hf Hf O O O O O Hf O O O Hf O O O O O Hf Hf Hf Hf Hf Hf O O Hf O O O O Hf Hf O Hf O O Hf O Hf O O O O Hf Hf Hf O O O O O Sn O O O O Y O O O O Y O Sn O O Sn Sn O Sn Sn O O", "tags": "11000111100000111010100001100110101010001001010000001100100111111111110012121112111122121221121111122122122212211212212221221212222211112212121111111111111111111111111", "positions_angstrom": [[0.371, 9.859, 11.049], [5.017, 2.446, 12.245], [5.775, 4.204, 5.395], [0.482, 7.724, 6.038], [7.397, 4.171, 7.405], [2.726, 3.644, 9.794], [5.774, 0.906, 9.732], [3.977, 8.156, 11.697], [7.808, 0.507, 14.298], [7.151, 4.893, 5.958], [1.87, 5.605, 8.273], [2.647, 4.184, 8.284], [4.549, 8.046, 6.296], [10.038, 4.964, 7.269], [6.64, 2.263, 9.381], [6.706, 5.445, 10.547], [6.151, 6.734, 9.782], [0.224, 9.252, 5.494], [7.467, 7.714, 9.632], [6.677, 8.81, 7.409], [5.064, 1.266, 11.131], [1.114, 0.074, 5.946], [10.056, 5.0, 5.638], [2.691, 8.866, 8.199], [0.391, 0.531, 7.314], [10.344, 6.786, 12.173], [2.134, 3.322, 11.272], [0.072, 7.45, 7.613], [1.223, 1.496, 5.165], [10.199, 5.758, 9.771], [9.152, 7.902, 19.861], [8.544, 4.627, 5.134], [3.229, 10.011, 9.272], [0.797, 4.043, 5.158], [1.261, 1.963, 11.374], [3.434, 2.932, 5.449], [6.874, 10.214, 9.708], [5.918, 7.465, 6.927], [4.088, 4.281, 7.548], [10.306, 6.548, 5.156], [4.778, 8.607, 13.056], [8.363, 1.619, 7.499], [0.286, 5.98, 8.294], [10.412, 1.792, 14.327], [2.669, 10.062, 6.0], [7.169, 4.76, 11.953], [9.507, 0.617, 8.122], [7.537, 9.067, 8.754], [5.611, 6.534, 8.219], [2.092, 7.518, 5.986], [8.942, 9.605, 8.226], [4.738, 3.371, 6.352], [0.938, 10.376, 15.891], [9.96, 1.244, 9.55], [7.131, 2.637, 7.889], [1.788, 3.089, 7.411], [1.06, 4.483, 11.703], [5.706, 2.26, 7.122], [6.842, 6.506, 5.99], [7.944, 3.611, 14.526], [2.583, 7.456, 12.116], [2.189, 10.181, 14.887], [7.18, 5.019, 14.872], [4.959, 7.292, 10.719], [6.033, 4.774, 16.009], [2.038, 0.57, 9.404], [3.536, 9.39, 10.725], [4.56, 0.324, 8.784], [0.773, 0.772, 10.393], [10.215, 5.411, 11.378], [1.808, 2.898, 5.774], [3.081, 8.616, 6.634], [8.967, 9.242, 16.329], [2.102, 9.005, 23.862], [4.238, 2.995, 18.599], [5.603, 9.003, 23.858], [2.034, 7.882, 19.641], [9.019, 9.31, 18.363], [5.57, 8.131, 20.052], [3.853, 2.605, 23.424], [0.54, 5.12, 14.968], [3.603, 1.443, 19.783], [8.274, 6.058, 15.44], [3.821, 5.466, 18.193], [3.856, 4.075, 22.034], [7.355, 4.074, 22.042], [5.679, 4.476, 17.967], [2.111, 6.562, 23.807], [0.149, 7.717, 17.749], [0.352, 4.078, 22.046], [7.352, 2.601, 23.429], [3.931, 6.232, 14.969], [7.013, 3.137, 18.8], [9.102, 6.561, 23.814], [3.867, 6.895, 19.661], [0.496, 1.379, 19.684], [7.391, 0.189, 18.193], [4.086, 8.136, 17.994], [2.749, 3.734, 16.397], [2.106, 3.753, 23.854], [7.357, 1.348, 21.843], [5.612, 9.402, 18.408], [3.861, 6.603, 21.848], [0.345, 1.352, 21.848], [9.341, 2.582, 19.719], [5.605, 5.192, 22.33], [0.35, 9.323, 22.049], [7.356, 6.601, 21.852], [7.45, 5.548, 18.177], [3.851, 9.323, 22.042], [9.101, 3.752, 23.862], [8.93, 4.156, 18.545], [2.273, 4.105, 18.635], [3.854, 7.854, 23.435], [0.359, 6.706, 19.621], [0.352, 7.856, 23.442], [9.103, 5.193, 22.338], [2.12, 0.124, 20.224], [5.604, 1.309, 23.794], [7.353, 7.853, 23.438], [3.852, 1.348, 21.843], [2.06, 2.817, 20.262], [7.355, 9.32, 22.044], [5.604, 6.559, 23.808], [0.865, 8.526, 12.378], [0.351, 2.605, 23.432], [0.418, 5.002, 18.386], [5.604, 10.437, 22.325], [0.355, 6.604, 21.857], [9.101, 9.004, 23.866], [2.101, 10.44, 22.331], [5.6, 3.751, 23.855], [7.312, 6.864, 19.735], [1.887, 1.994, 18.079], [5.516, 1.975, 16.514], [9.071, 5.425, 20.227], [2.101, 1.313, 23.799], [9.101, 10.44, 22.332], [7.497, 1.43, 19.725], [2.106, 5.194, 22.332], [2.179, 5.463, 20.217], [9.099, 1.31, 23.805], [5.567, 0.462, 20.099], [5.624, 5.501, 20.062], [3.301, 0.812, 15.167], [6.072, 0.786, 15.064], [5.163, 1.806, 13.683], [9.472, 3.175, 16.95], [5.586, 9.461, 15.905], [1.964, 9.939, 13.344], [2.014, 9.21, 17.865], [8.818, 4.636, 11.804], [10.11, 8.801, 13.971], [6.742, 5.536, 13.343], [3.861, 0.249, 18.072], [9.892, 7.304, 15.642], [3.512, 3.207, 12.181], [3.534, 1.9, 16.784], [0.206, 10.423, 18.366], [7.216, 8.171, 18.164], [4.474, 8.086, 14.954], [9.823, 3.489, 15.073], [9.055, 0.13, 20.229], [9.616, 0.038, 14.943], [2.6, 4.79, 14.666], [6.28, 3.41, 11.964], [2.711, 8.762, 15.598]]}, "structure_after_r2SCAN": {"cell_angstrom": [10.5, 10.5, 29.0], "elements": "O Si O Si O O Si Si O Si O Si O O O O Si O O O O Si Si O O O Si O O O O O Si O O O O Si O O O O Si O O Si Si Si O O O Si O O Si O O O O O O Si Si O O O O O Si Si Si Si O O O O O Hf O Hf O Hf O O O O Hf O O O Hf O O O Hf Hf O O O O O Hf O O O Hf O O O O O Hf Hf Hf Hf Hf Hf O O Hf O O O O Hf Hf O Hf O O Hf O Hf O O O O Hf Hf Hf O O O O O Sn O O O O Y O O O O Y O Sn O O Sn Sn O Sn Sn O O", "tags": "11000111100000111010100001100110101010001001010000001100100111111111110012121112111122121221121111122122122212211212212221221212222211112212121111111111111111111111111", "positions_angstrom": [[0.334, 9.724, 10.774], [4.986, 2.42, 12.192], [5.775, 4.204, 5.395], [0.482, 7.724, 6.038], [7.397, 4.171, 7.405], [2.794, 3.593, 9.794], [5.758, 0.897, 9.688], [3.966, 7.978, 11.643], [7.825, 0.214, 14.013], [7.151, 4.893, 5.958], [1.87, 5.605, 8.273], [2.647, 4.184, 8.284], [4.549, 8.046, 6.296], [10.038, 4.964, 7.269], [6.639, 2.252, 9.38], [6.857, 5.376, 10.373], [6.202, 6.699, 9.747], [0.224, 9.252, 5.494], [7.486, 7.718, 9.631], [6.677, 8.81, 7.409], [4.919, 1.325, 11.023], [1.114, 0.074, 5.946], [10.056, 5.0, 5.638], [2.691, 8.866, 8.199], [0.391, 0.531, 7.314], [10.292, 6.552, 12.328], [2.076, 3.234, 11.189], [0.072, 7.45, 7.613], [1.223, 1.496, 5.165], [10.211, 5.829, 9.789], [9.298, 7.42, 19.448], [8.544, 4.627, 5.134], [3.295, 9.964, 9.265], [0.797, 4.043, 5.158], [1.305, 1.84, 11.354], [3.434, 2.932, 5.449], [6.865, 10.211, 9.722], [5.918, 7.465, 6.927], [4.088, 4.281, 7.548], [10.306, 6.548, 5.156], [4.629, 8.29, 13.111], [8.363, 1.619, 7.499], [0.286, 5.98, 8.294], [10.314, 1.58, 13.789], [2.669, 10.062, 6.0], [7.2, 4.69, 11.797], [9.507, 0.617, 8.122], [7.537, 9.067, 8.754], [5.611, 6.534, 8.219], [2.092, 7.518, 5.986], [8.942, 9.605, 8.226], [4.738, 3.371, 6.352], [1.094, 10.347, 15.431], [9.999, 1.285, 9.521], [7.131, 2.637, 7.889], [1.788, 3.089, 7.411], [1.019, 4.371, 11.595], [5.706, 2.26, 7.122], [6.842, 6.506, 5.99], [7.852, 3.298, 14.085], [2.527, 7.25, 11.768], [2.259, 9.788, 14.483], [7.299, 4.746, 14.59], [5.03, 7.118, 10.759], [6.12, 4.593, 15.679], [2.128, 0.551, 9.404], [3.706, 9.29, 10.672], [4.594, 0.29, 8.711], [0.797, 0.694, 10.307], [10.182, 5.3, 11.342], [1.808, 2.898, 5.774], [3.081, 8.616, 6.634], [9.154, 8.902, 15.922], [2.23, 8.508, 23.412], [4.335, 2.517, 18.197], [5.73, 8.506, 23.408], [2.21, 7.384, 19.13], [9.156, 8.85, 17.964], [5.594, 7.633, 19.46], [3.981, 2.109, 22.975], [0.786, 4.61, 14.425], [3.746, 0.941, 19.374], [8.691, 5.43, 15.12], [3.895, 4.948, 17.719], [3.983, 3.578, 21.584], [7.482, 3.577, 21.593], [5.797, 3.997, 17.612], [2.239, 6.065, 23.357], [0.248, 7.281, 17.308], [0.48, 3.581, 21.596], [7.479, 2.104, 22.979], [3.882, 5.839, 14.436], [7.141, 2.66, 18.379], [9.229, 6.064, 23.364], [3.981, 6.368, 19.179], [0.614, 0.917, 19.276], [7.508, -0.285, 17.751], [4.27, 7.538, 17.205], [2.932, 3.172, 15.82], [2.234, 3.257, 23.404], [7.484, 0.852, 21.393], [5.785, 8.952, 17.876], [3.988, 6.107, 21.398], [0.472, 0.855, 21.398], [9.463, 2.101, 19.255], [5.733, 4.696, 21.881], [0.478, 8.827, 21.599], [7.483, 6.105, 21.402], [7.594, 5.063, 17.764], [3.979, 8.826, 21.592], [9.228, 3.256, 23.412], [9.066, 3.667, 18.086], [2.378, 3.602, 18.231], [3.981, 7.358, 22.985], [0.477, 6.213, 19.175], [0.48, 7.36, 22.992], [9.23, 4.697, 21.888], [2.242, -0.368, 19.757], [5.731, 0.813, 23.344], [7.48, 7.357, 22.989], [3.979, 0.852, 21.393], [2.169, 2.316, 19.84], [7.482, 8.824, 21.594], [5.732, 6.062, 23.358], [0.855, 8.347, 12.041], [0.478, 2.109, 22.982], [0.546, 4.52, 17.918], [5.731, 9.94, 21.875], [0.482, 6.107, 21.407], [9.228, 8.508, 23.416], [2.228, 9.944, 21.881], [5.728, 3.255, 23.405], [7.462, 6.384, 19.287], [2.024, 1.536, 17.628], [5.63, 1.487, 16.221], [9.224, 4.945, 19.763], [2.228, 0.817, 23.349], [9.228, 9.944, 21.882], [7.612, 0.95, 19.292], [2.233, 4.697, 21.882], [2.299, 4.972, 19.766], [9.226, 0.814, 23.356], [5.703, -0.016, 19.645], [5.731, 4.999, 19.572], [3.618, 0.115, 14.843], [6.034, 0.321, 14.692], [5.171, 1.792, 13.608], [9.545, 2.678, 16.462], [5.737, 9.004, 15.632], [2.039, 9.691, 12.926], [2.086, 8.814, 17.502], [8.833, 4.418, 11.662], [10.193, 8.694, 13.628], [6.894, 5.519, 13.177], [3.969, -0.294, 17.678], [10.091, 7.044, 15.137], [3.352, 3.243, 12.352], [3.653, 1.366, 16.396], [0.326, 9.992, 17.917], [7.394, 7.698, 17.734], [4.401, 7.607, 15.02], [9.752, 3.254, 14.62], [9.175, -0.353, 19.772], [9.68, -0.143, 14.623], [2.743, 4.333, 14.282], [6.106, 3.489, 11.822], [2.468, 8.265, 15.177]]}, "run_times": ["melt and quench of 2 cells with the learned potential PET-MAD, 64 runs (167 atoms): 2,192 to 5,399 s each on 4 vCPUs (AMD EPYC, Intel Xeon).", "r²SCAN relaxation, 127 runs (167 atoms): 117 to 1,279 s each on 16 vCPUs (AMD EPYC, Intel Xeon).", "HSE06 single point, 4 runs (167 atoms): 496 to 995 s each on 16 vCPUs (AMD EPYC, Intel Xeon)."]}